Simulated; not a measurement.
{"material": "amorphous Y₂Zn₂O₅ on 4H-SiC", "family": "amorphous insulators on GaN and silicon carbide", "design": {"channel": "4H-SiC", "host": "Y", "guest": "Zn", "share": 0.5, "nitrogen": 0}, "what": "one periodic stack of amorphous Y₂Zn₂O₅ and 4H-SiC(0001), with two interfaces", "formula": "Y24Zn24C120H24O72Si120", "method": "Quenched from the melt with the learned potential PET-MAD, and partly relaxed in r²SCAN with the channel's inner planes held. The barriers use this stack's line-up, HSE06 edges for the channel, and dielectric-dependent PBE0 edges for the vibrating glass. The channel is two mirrored halves, whose backs are capped with hydrogen and face each other across a gap.", "check_against_measurements": {"summary": "Barriers for holes were compared with 18 photoemission values from three groups, mostly of simple oxides on GaN. A change of insulator within one group's values was 0.63 eV off, against 1.03 eV for predicting no change, but among the metal oxides alone it was hardly better than predicting no change. Barriers for electrons failed the same check (1.6 eV off, no better than no change), and oxynitrides, the interface's own dipole and the other properties are unchecked.", "properties": {"barrier for holes": {"bar": "missed, with an error in a change of 0.63 eV, where 0.5 was allowed and predicting no change gives 1.03", "least_change_taken_as_resolved": "0.65 eV"}}, "failed": {"barrier for electrons": "an error in a change of 1.63 eV, against a bar of 0.50 and 1.60 for predicting no change"}}, "known_limit": "Against 12 measured cases on GaN and SiC, ten of this method's conduction edges were within about 0.8 eV, as often high as low. MgO's was about 3 eV too low, and that of an oxide of Al and Ti 1.5 eV too high. So a change in the barrier for electrons between insulators was no better than predicting none.", "caveats": ["By our own rule, a cell is partly crystallised if its cations' strongest Bragg peak is over half a perfect crystal's. Glassy ones have 0.15 to 0.4 of it, and some lie between.", "The hybrid's gaps of these glasses can miss those of real films by about 2 eV either way. Silica's is 9.9 eV against a measured 8.9 (Afanas'ev and Stesmans, 2000), and MgO's barriers on GaN are 2.3 eV for holes and 0.1 for electrons, against a measured 1.2 and 2.8 (Supardan and colleagues, 2019)."], "quench_ps": 13.8, "partly_crystallised": false, "strongest_bragg_peak_of_the_cations": 0.21, "barriers_ev": {"electrons": -0.218, "holes": 1.616}, "r2scan_gap_at_one_k_point_ev": 0.0, "largest_force_left_ev_angstrom": 0.073, "structure_from_learned_potential": {"lattice_angstrom": [[9.228, 5.328, 0.0], [-9.228, 5.328, 0.0], [0.0, 0.0, 47.259]], "sites_fractional": [["Si", 0.9978, 0.4947, 0.579], ["Si", 0.1673, 0.8399, 0.5806], ["Si", 0.9953, 0.9994, 0.5795], ["Si", 0.1712, 0.335, 0.5804], ["Si", 0.331, 0.6688, 0.5813], ["Si", 0.3324, 0.1681, 0.5814], ["Si", 0.5076, 0.503, 0.5797], ["Si", 0.6659, 0.8304, 0.582], ["Si", 0.5046, 0.0004, 0.5815], ["Si", 0.6654, 0.3341, 0.5807], ["Si", 0.8403, 0.6679, 0.5795], ["Si", 0.8325, 0.165, 0.5798], ["C", 0.1645, 0.6683, 0.5672], ["C", 0.3371, 0.0028, 0.5679], ["C", 0.1666, 0.1667, 0.5667], ["C", 0.3368, 0.5033, 0.5675], ["C", 0.5003, 0.8323, 0.5675], ["C", 0.4986, 0.3323, 0.5666], ["C", 0.6721, 0.6694, 0.5666], ["C", 0.8285, 0.9975, 0.5665], ["C", 0.6671, 0.1675, 0.5667], ["C", 0.8331, 0.498, 0.5662], ["C", 0.0024, 0.8364, 0.5658], ["C", 0.0022, 0.3308, 0.5663], ["Si", 0.1663, 0.6673, 0.5271], ["Si", 0.3342, 0.0007, 0.5274], ["Si", 0.1668, 0.1668, 0.527], ["Si", 0.3339, 0.5008, 0.5272], ["Si", 0.5003, 0.8331, 0.5274], ["Si", 0.4994, 0.3327, 0.5269], ["Si", 0.6677, 0.6676, 0.5269], ["Si", 0.8317, 0.9991, 0.5269], ["Si", 0.6664, 0.1667, 0.527], ["Si", 0.8329, 0.4994, 0.5267], ["Si", 0.0005, 0.8338, 0.5265], ["Si", 0.0004, 0.3325, 0.5267], ["C", 0.1667, 0.5, 0.5134], ["C", 0.3333, 0.8333, 0.5134], ["C", 0.1667, 1.0, 0.5134], ["C", 0.3333, 0.3333, 0.5134], ["C", 0.5, 0.6667, 0.5134], ["C", 0.5, 0.1667, 0.5134], ["C", 0.6667, 0.5, 0.5134], ["C", 0.8333, 0.8333, 0.5134], ["C", 0.6667, 1.0, 0.5134], ["C", 0.8333, 0.3333, 0.5134], ["C", 0.0, 0.6667, 0.5134], ["C", 0.0, 0.1667, 0.5134], ["Si", 0.1667, 0.5, 0.4733], ["Si", 0.3333, 0.8333, 0.4733], ["Si", 0.1667, 1.0, 0.4733], ["Si", 0.3333, 0.3333, 0.4733], ["Si", 0.5, 0.6667, 0.4733], ["Si", 0.5, 0.1667, 0.4733], ["Si", 0.6667, 0.5, 0.4733], ["Si", 0.8333, 0.8333, 0.4733], ["Si", 0.6667, 1.0, 0.4733], ["Si", 0.8333, 0.3333, 0.4733], ["Si", 0.0, 0.6667, 0.4733], ["Si", 0.0, 0.1667, 0.4733], ["C", 0.1667, 0.6667, 0.46], ["C", 0.3333, 0.0, 0.46], ["C", 0.1667, 0.1667, 0.46], ["C", 0.3333, 0.5, 0.46], ["C", 0.5, 0.8333, 0.46], ["C", 0.5, 0.3333, 0.46], ["C", 0.6667, 0.6667, 0.46], ["C", 0.8333, 0.0, 0.46], ["C", 0.6667, 0.1667, 0.46], ["C", 0.8333, 0.5, 0.46], ["C", 0.0, 0.8333, 0.46], ["C", 0.0, 0.3333, 0.46], ["Si", 0.1667, 0.6667, 0.42], ["Si", 0.3333, 0.0, 0.42], ["Si", 0.1667, 0.1667, 0.42], ["Si", 0.3333, 0.5, 0.42], ["Si", 0.5, 0.8333, 0.42], ["Si", 0.5, 0.3333, 0.42], ["Si", 0.6667, 0.6667, 0.42], ["Si", 0.8333, 0.0, 0.42], ["Si", 0.6667, 0.1667, 0.42], ["Si", 0.8333, 0.5, 0.42], ["Si", 0.0, 0.8333, 0.42], ["Si", 0.0, 0.3333, 0.42], ["C", 1.0, 0.5, 0.4068], ["C", 0.1667, 0.8333, 0.4068], ["C", 0.0, 0.0, 0.4068], ["C", 0.1667, 0.3333, 0.4068], ["C", 0.3333, 0.6667, 0.4068], ["C", 0.3333, 0.1667, 0.4068], ["C", 0.5, 0.5, 0.4068], ["C", 0.6667, 0.8333, 0.4068], ["C", 0.5, 1.0, 0.4068], ["C", 0.6667, 0.3333, 0.4068], ["C", 0.8333, 0.6667, 0.4068], ["C", 0.8333, 0.1667, 0.4068], ["Si", 1.0, 0.5, 0.3668], ["Si", 0.1667, 0.8333, 0.3668], ["Si", 0.0, 0.0, 0.3668], ["Si", 0.1667, 0.3333, 0.3668], ["Si", 0.3333, 0.6667, 0.3668], ["Si", 0.3333, 0.1667, 0.3668], ["Si", 0.5, 0.5, 0.3668], ["Si", 0.6667, 0.8333, 0.3668], ["Si", 0.5, 1.0, 0.3668], ["Si", 0.6667, 0.3333, 0.3668], ["Si", 0.8333, 0.6667, 0.3668], ["Si", 0.8333, 0.1667, 0.3668], ["C", 0.1667, 0.6667, 0.3534], ["C", 0.3333, 0.0, 0.3534], ["C", 0.1667, 0.1667, 0.3534], ["C", 0.3333, 0.5, 0.3534], ["C", 0.5, 0.8333, 0.3534], ["C", 0.5, 0.3333, 0.3534], ["C", 0.6667, 0.6667, 0.3534], ["C", 0.8333, 0.0, 0.3534], ["C", 0.6667, 0.1667, 0.3534], ["C", 0.8333, 0.5, 0.3534], ["C", 0.0, 0.8333, 0.3534], ["C", 0.0, 0.3333, 0.3534], ["H", 0.1667, 0.6667, 0.3308], ["H", 0.3333, 0.0, 0.3308], ["H", 0.1667, 0.1667, 0.3308], ["H", 0.3333, 0.5, 0.3308], ["H", 0.5, 0.8333, 0.3308], ["H", 0.5, 0.3333, 0.3308], ["H", 0.6667, 0.6667, 0.3308], ["H", 0.8333, 0.0, 0.3308], ["H", 0.6667, 0.1667, 0.3308], ["H", 0.8333, 0.5, 0.3308], ["H", 0.0, 0.8333, 0.3308], ["H", 0.0, 0.3333, 0.3308], ["Si", 0.996, 0.5009, 0.9995], ["Si", 0.1673, 0.8368, 0.9982], ["Si", 0.0009, 0.0048, 0.9994], ["Si", 0.168, 0.3399, 0.9991], ["Si", 0.3347, 0.6687, 0.9991], ["Si", 0.3349, 0.1702, 0.0005], ["Si", 0.5017, 0.5003, 0.0005], ["Si", 0.6644, 0.8315, 0.9999], ["Si", 0.502, 0.0032, 0.9983], ["Si", 0.6654, 0.3377, 0.0005], ["Si", 0.8353, 0.6729, 0.9986], ["Si", 0.834, 0.1716, 0.9993], ["C", 0.1662, 0.6683, 0.0118], ["C", 0.3343, 0.001, 0.0126], ["C", 0.1673, 0.1714, 0.0132], ["C", 0.3351, 0.504, 0.0132], ["C", 0.4993, 0.8356, 0.0128], ["C", 0.4997, 0.3348, 0.0143], ["C", 0.6681, 0.6687, 0.0136], ["C", 0.8317, 0.0021, 0.0125], ["C", 0.6667, 0.1693, 0.0129], ["C", 0.8335, 0.5048, 0.0133], ["C", 0.0022, 0.8376, 0.0126], ["C", 0.9997, 0.3365, 0.013], ["Si", 0.1666, 0.667, 0.0525], ["Si", 0.3334, 0.9998, 0.0527], ["Si", 0.1667, 0.1675, 0.0529], ["Si", 0.3336, 0.5007, 0.053], ["Si", 0.4997, 0.8337, 0.0529], ["Si", 0.4999, 0.3335, 0.0536], ["Si", 0.6672, 0.667, 0.0531], ["Si", 0.833, 0.0004, 0.0528], ["Si", 0.6665, 0.1668, 0.0529], ["Si", 0.8335, 0.5011, 0.053], ["Si", 0.0006, 0.834, 0.0527], ["Si", 0.9998, 0.3338, 0.0529], ["C", 0.1667, 0.5, 0.0665], ["C", 0.3333, 0.8333, 0.0665], ["C", 0.1667, 1.0, 0.0665], ["C", 0.3333, 0.3333, 0.0665], ["C", 0.5, 0.6667, 0.0665], ["C", 0.5, 0.1667, 0.0665], ["C", 0.6667, 0.5, 0.0665], ["C", 0.8333, 0.8333, 0.0665], ["C", 0.6667, 1.0, 0.0665], ["C", 0.8333, 0.3333, 0.0665], ["C", 0.0, 0.6667, 0.0665], ["C", 0.0, 0.1667, 0.0665], ["Si", 0.1667, 0.5, 0.1066], ["Si", 0.3333, 0.8333, 0.1066], ["Si", 0.1667, 1.0, 0.1066], ["Si", 0.3333, 0.3333, 0.1066], ["Si", 0.5, 0.6667, 0.1066], ["Si", 0.5, 0.1667, 0.1066], ["Si", 0.6667, 0.5, 0.1066], ["Si", 0.8333, 0.8333, 0.1066], ["Si", 0.6667, 1.0, 0.1066], ["Si", 0.8333, 0.3333, 0.1066], ["Si", 0.0, 0.6667, 0.1066], ["Si", 0.0, 0.1667, 0.1066], ["C", 0.1667, 0.6667, 0.1199], ["C", 0.3333, 0.0, 0.1199], ["C", 0.1667, 0.1667, 0.1199], ["C", 0.3333, 0.5, 0.1199], ["C", 0.5, 0.8333, 0.1199], ["C", 0.5, 0.3333, 0.1199], ["C", 0.6667, 0.6667, 0.1199], ["C", 0.8333, 0.0, 0.1199], ["C", 0.6667, 0.1667, 0.1199], ["C", 0.8333, 0.5, 0.1199], ["C", 0.0, 0.8333, 0.1199], ["C", 0.0, 0.3333, 0.1199], ["Si", 0.1667, 0.6667, 0.1598], ["Si", 0.3333, 0.0, 0.1598], ["Si", 0.1667, 0.1667, 0.1598], ["Si", 0.3333, 0.5, 0.1598], ["Si", 0.5, 0.8333, 0.1598], ["Si", 0.5, 0.3333, 0.1598], ["Si", 0.6667, 0.6667, 0.1598], ["Si", 0.8333, 0.0, 0.1598], ["Si", 0.6667, 0.1667, 0.1598], ["Si", 0.8333, 0.5, 0.1598], ["Si", 0.0, 0.8333, 0.1598], ["Si", 0.0, 0.3333, 0.1598], ["C", 1.0, 0.5, 0.173], ["C", 0.1667, 0.8333, 0.173], ["C", 0.0, 0.0, 0.173], ["C", 0.1667, 0.3333, 0.173], ["C", 0.3333, 0.6667, 0.173], ["C", 0.3333, 0.1667, 0.173], ["C", 0.5, 0.5, 0.173], ["C", 0.6667, 0.8333, 0.173], ["C", 0.5, 1.0, 0.173], ["C", 0.6667, 0.3333, 0.173], ["C", 0.8333, 0.6667, 0.173], ["C", 0.8333, 0.1667, 0.173], ["Si", 1.0, 0.5, 0.2131], ["Si", 0.1667, 0.8333, 0.2131], ["Si", 0.0, 0.0, 0.2131], ["Si", 0.1667, 0.3333, 0.2131], ["Si", 0.3333, 0.6667, 0.2131], ["Si", 0.3333, 0.1667, 0.2131], ["Si", 0.5, 0.5, 0.2131], ["Si", 0.6667, 0.8333, 0.2131], ["Si", 0.5, 1.0, 0.2131], ["Si", 0.6667, 0.3333, 0.2131], ["Si", 0.8333, 0.6667, 0.2131], ["Si", 0.8333, 0.1667, 0.2131], ["C", 0.1667, 0.6667, 0.2265], ["C", 0.3333, 0.0, 0.2265], ["C", 0.1667, 0.1667, 0.2265], ["C", 0.3333, 0.5, 0.2265], ["C", 0.5, 0.8333, 0.2265], ["C", 0.5, 0.3333, 0.2265], ["C", 0.6667, 0.6667, 0.2265], ["C", 0.8333, 0.0, 0.2265], ["C", 0.6667, 0.1667, 0.2265], ["C", 0.8333, 0.5, 0.2265], ["C", 0.0, 0.8333, 0.2265], ["C", 0.0, 0.3333, 0.2265], ["H", 0.1667, 0.6667, 0.2491], ["H", 0.3333, 0.0, 0.2491], ["H", 0.1667, 0.1667, 0.2491], ["H", 0.3333, 0.5, 0.2491], ["H", 0.5, 0.8333, 0.2491], ["H", 0.5, 0.3333, 0.2491], ["H", 0.6667, 0.6667, 0.2491], ["H", 0.8333, 0.0, 0.2491], ["H", 0.6667, 0.1667, 0.2491], ["H", 0.8333, 0.5, 0.2491], ["H", 0.0, 0.8333, 0.2491], ["H", 0.0, 0.3333, 0.2491], ["Y", 0.243, 0.1311, 0.8726], ["Zn", 0.589, 0.2842, 0.8835], ["O", 0.1083, 0.4509, 0.8297], ["O", 0.4982, 0.0528, 0.7342], ["O", 0.5282, 0.5057, 0.6136], ["O", 0.0027, 0.0136, 0.9652], ["O", 0.3364, 0.1709, 0.9662], ["O", 0.1926, 0.9539, 0.6843], ["O", 0.1699, 0.3499, 0.9648], ["O", 0.2719, 0.7036, 0.6727], ["O", 0.6663, 0.3477, 0.9665], ["Y", 0.1578, 0.6426, 0.9359], ["O", 0.9414, 0.9047, 0.7607], ["Zn", 0.9906, 0.7944, 0.6945], ["O", 0.914, 0.3158, 0.6684], ["O", 0.5098, 0.4992, 0.9663], ["Zn", 0.9561, 0.4593, 0.8131], ["O", 0.8326, 0.1679, 0.6143], ["O", 0.6566, 0.8143, 0.617], ["O", 0.5456, 0.5921, 0.9112], ["O", 0.2063, 0.1676, 0.7362], ["O", 0.0737, 0.5302, 0.8955], ["Y", 0.2148, 0.5058, 0.7658], ["O", 0.8681, 0.8534, 0.6747], ["O", 0.759, 0.4038, 0.8184], ["Zn", 0.7099, 0.1175, 0.7333], ["O", 0.8592, 0.6693, 0.9056], ["Y", 0.6934, 0.9916, 0.9363], ["Zn", 0.5531, 0.2027, 0.7021], ["O", 0.5453, 0.8874, 0.9019], ["Zn", 0.7415, 0.7949, 0.7653], ["Zn", 0.0237, 0.2487, 0.6932], ["Y", 0.4357, 0.4862, 0.8413], ["O", 0.8578, 0.6691, 0.6134], ["O", 0.0616, 0.2372, 0.7801], ["Zn", 0.2666, 0.1622, 0.6996], ["O", 0.7117, 0.1412, 0.7759], ["O", 0.4192, 0.5276, 0.7419], ["Y", 0.3523, 0.5755, 0.7006], ["Zn", 0.1415, 0.4406, 0.8732], ["O", 0.3296, 0.7185, 0.7354], ["O", 0.5073, 0.0053, 0.9635], ["O", 0.1902, 0.0935, 0.8244], ["O", 0.2122, 0.8219, 0.9061], ["O", 0.2161, 0.3224, 0.8625], ["O", 0.8654, 0.0929, 0.7176], ["Y", 0.3388, 0.8811, 0.7051], ["O", 0.7431, 0.3267, 0.7226], ["O", 0.9804, 0.994, 0.6132], ["O", 0.1805, 0.3409, 0.6153], ["O", 0.7225, 0.3484, 0.9117], ["Zn", 0.8519, 0.1167, 0.7945], ["O", 0.4857, 0.3135, 0.854], ["Y", 0.4028, 0.8928, 0.8709], ["Zn", 0.482, 0.6393, 0.9452], ["Zn", 0.5464, 0.2351, 0.8227], ["Zn", 0.7691, 0.6005, 0.8176], ["O", 0.5212, 0.9993, 0.6159], ["O", 0.8178, 0.9307, 0.9101], ["Zn", 0.2822, 0.6563, 0.8274], ["Zn", 0.7563, 0.9076, 0.6975], ["O", 0.1215, 0.4294, 0.7168], ["O", 0.4241, 0.0925, 0.8902], ["O", 0.4552, 0.2788, 0.6809], ["Y", 0.7174, 0.6738, 0.6441], ["O", 0.171, 0.8358, 0.9631], ["Zn", 0.0957, 0.2476, 0.8253], ["O", 0.8308, 0.1785, 0.9644], ["O", 0.336, 0.7145, 0.7901], ["O", 0.9276, 0.6148, 0.6703], ["O", 0.4212, 0.6806, 0.8568], ["O", 0.534, 0.037, 0.6744], ["O", 0.3191, 0.6789, 0.6156], ["O", 0.1606, 0.2184, 0.6702], ["O", 0.3516, 0.4255, 0.798], ["O", 0.2067, 0.7713, 0.8448], ["Y", 0.0184, 0.6975, 0.8738], ["O", 0.6594, 0.3318, 0.6148], ["Y", 0.6513, 0.7662, 0.882], ["Zn", 0.2184, 0.9221, 0.8207], ["O", 0.6512, 0.8205, 0.9653], ["Y", 0.4515, 0.9506, 0.7799], ["Y", 0.2647, 0.178, 0.7801], ["O", 0.0428, 0.9153, 0.8713], ["Y", 0.6838, 0.5182, 0.9342], ["O", 0.1865, 0.0915, 0.9175], ["Y", 0.3744, 0.3636, 0.6451], ["Y", 0.1006, 0.6619, 0.6402], ["Y", 0.0239, 0.7556, 0.7687], ["Y", 0.1276, 0.0165, 0.644], ["O", 0.9858, 0.4966, 0.9645], ["O", 0.8392, 0.6838, 0.9642], ["O", 0.4839, 0.5875, 0.663], ["Zn", 0.5266, 0.7545, 0.7449], ["O", 0.4603, 0.0253, 0.8256], ["Zn", 0.0102, 0.3153, 0.6336], ["O", 0.984, 0.5138, 0.7728], ["Zn", 0.9666, 0.9286, 0.834], ["Zn", 0.0059, 0.0979, 0.7458], ["Zn", 0.5168, 0.4876, 0.7719], ["Y", 0.6834, 0.1936, 0.6431], ["Y", 0.4836, 0.8151, 0.6471], ["O", 0.0474, 0.713, 0.7244], ["O", 0.971, 0.7576, 0.8172], ["Y", 0.9555, 0.49, 0.7049], ["O", 0.1652, 0.8548, 0.6154], ["O", 0.3361, 0.6674, 0.9638], ["Zn", 0.8168, 0.3334, 0.9452], ["O", 0.997, 0.4786, 0.6133], ["O", 0.554, 0.8099, 0.6998], ["O", 0.3188, 0.1698, 0.6162], ["O", 0.9027, 0.0657, 0.8285], ["O", 0.2418, 0.9442, 0.7789], ["Y", 0.7315, 0.3683, 0.769], ["Zn", 0.1775, 0.1976, 0.9482], ["Y", 0.9725, 0.8805, 0.9263], ["O", 0.6675, 0.6471, 0.8441], ["O", 0.7302, 0.5904, 0.7744], ["O", 0.5031, 0.2777, 0.7824], ["Y", 0.3457, 0.0226, 0.9347]]}, "structure_after_r2scan": {"lattice_angstrom": [[9.228, 5.328, 0.0], [-9.228, 5.328, 0.0], [0.0, 0.0, 47.259]], "sites_fractional": [["Si", 0.9979, 0.494, 0.5795], ["Si", 0.1664, 0.8377, 0.5808], ["Si", 0.996, 0.9995, 0.5796], ["Si", 0.1716, 0.3341, 0.5807], ["Si", 0.3309, 0.6672, 0.5809], ["Si", 0.3314, 0.1653, 0.5817], ["Si", 0.5068, 0.5013, 0.5798], ["Si", 0.667, 0.8291, 0.5815], ["Si", 0.5045, 0.9994, 0.5813], ["Si", 0.665, 0.3327, 0.5812], ["Si", 0.8394, 0.6666, 0.5796], ["Si", 0.8328, 0.1645, 0.5799], ["C", 0.1634, 0.6664, 0.5672], ["C", 0.3357, 0.0001, 0.5679], ["C", 0.1658, 0.1653, 0.5667], ["C", 0.336, 0.5013, 0.5674], ["C", 0.4999, 0.8304, 0.5673], ["C", 0.4973, 0.3297, 0.5668], ["C", 0.6706, 0.6667, 0.5664], ["C", 0.8283, 0.9965, 0.5665], ["C", 0.6666, 0.1661, 0.5667], ["C", 0.832, 0.496, 0.5665], ["C", 0.0012, 0.8346, 0.566], ["C", 0.0017, 0.3296, 0.5665], ["Si", 0.1664, 0.6673, 0.5271], ["Si", 0.3343, 0.0007, 0.5275], ["Si", 0.1672, 0.1671, 0.527], ["Si", 0.3343, 0.5007, 0.5272], ["Si", 0.5007, 0.8333, 0.5273], ["Si", 0.4996, 0.3326, 0.5271], ["Si", 0.6679, 0.6675, 0.5268], ["Si", 0.8322, 0.9994, 0.5269], ["Si", 0.6669, 0.1671, 0.5271], ["Si", 0.8331, 0.4994, 0.5269], ["Si", 0.0008, 0.834, 0.5267], ["Si", 0.0007, 0.3327, 0.5268], ["C", 0.1667, 0.5, 0.5134], ["C", 0.3333, 0.8333, 0.5134], ["C", 0.1667, 1.0, 0.5134], ["C", 0.3333, 0.3333, 0.5134], ["C", 0.5, 0.6667, 0.5134], ["C", 0.5, 0.1667, 0.5134], ["C", 0.6667, 0.5, 0.5134], ["C", 0.8333, 0.8333, 0.5134], ["C", 0.6667, 1.0, 0.5134], ["C", 0.8333, 0.3333, 0.5134], ["C", 0.0, 0.6667, 0.5134], ["C", 0.0, 0.1667, 0.5134], ["Si", 0.1667, 0.5, 0.4733], ["Si", 0.3333, 0.8333, 0.4733], ["Si", 0.1667, 1.0, 0.4733], ["Si", 0.3333, 0.3333, 0.4733], ["Si", 0.5, 0.6667, 0.4733], ["Si", 0.5, 0.1667, 0.4733], ["Si", 0.6667, 0.5, 0.4733], ["Si", 0.8333, 0.8333, 0.4733], ["Si", 0.6667, 1.0, 0.4733], ["Si", 0.8333, 0.3333, 0.4733], ["Si", 0.0, 0.6667, 0.4733], ["Si", 0.0, 0.1667, 0.4733], ["C", 0.1667, 0.6667, 0.46], ["C", 0.3333, 0.0, 0.46], ["C", 0.1667, 0.1667, 0.46], ["C", 0.3333, 0.5, 0.46], ["C", 0.5, 0.8333, 0.46], ["C", 0.5, 0.3333, 0.46], ["C", 0.6667, 0.6667, 0.46], ["C", 0.8333, 0.0, 0.46], ["C", 0.6667, 0.1667, 0.46], ["C", 0.8333, 0.5, 0.46], ["C", 0.0, 0.8333, 0.46], ["C", 0.0, 0.3333, 0.46], ["Si", 0.1667, 0.6667, 0.42], ["Si", 0.3333, 0.0, 0.42], ["Si", 0.1667, 0.1667, 0.42], ["Si", 0.3333, 0.5, 0.42], ["Si", 0.5, 0.8333, 0.42], ["Si", 0.5, 0.3333, 0.42], ["Si", 0.6667, 0.6667, 0.42], ["Si", 0.8333, 0.0, 0.42], ["Si", 0.6667, 0.1667, 0.42], ["Si", 0.8333, 0.5, 0.42], ["Si", 0.0, 0.8333, 0.42], ["Si", 0.0, 0.3333, 0.42], ["C", 1.0, 0.5, 0.4068], ["C", 0.1667, 0.8333, 0.4068], ["C", 0.0, 0.0, 0.4068], ["C", 0.1667, 0.3333, 0.4068], ["C", 0.3333, 0.6667, 0.4068], ["C", 0.3333, 0.1667, 0.4068], ["C", 0.5, 0.5, 0.4068], ["C", 0.6667, 0.8333, 0.4068], ["C", 0.5, 1.0, 0.4068], ["C", 0.6667, 0.3333, 0.4068], ["C", 0.8333, 0.6667, 0.4068], ["C", 0.8333, 0.1667, 0.4068], ["Si", 1.0, 0.5, 0.3668], ["Si", 0.1667, 0.8333, 0.3668], ["Si", 0.0, 0.0, 0.3668], ["Si", 0.1667, 0.3333, 0.3668], ["Si", 0.3333, 0.6667, 0.3668], ["Si", 0.3333, 0.1667, 0.3668], ["Si", 0.5, 0.5, 0.3668], ["Si", 0.6667, 0.8333, 0.3668], ["Si", 0.5, 1.0, 0.3668], ["Si", 0.6667, 0.3333, 0.3668], ["Si", 0.8333, 0.6667, 0.3668], ["Si", 0.8333, 0.1667, 0.3668], ["C", 0.1667, 0.6667, 0.3534], ["C", 0.3333, 0.0, 0.3534], ["C", 0.1667, 0.1667, 0.3534], ["C", 0.3333, 0.5, 0.3534], ["C", 0.5, 0.8333, 0.3534], ["C", 0.5, 0.3333, 0.3534], ["C", 0.6667, 0.6667, 0.3534], ["C", 0.8333, 0.0, 0.3534], ["C", 0.6667, 0.1667, 0.3534], ["C", 0.8333, 0.5, 0.3534], ["C", 0.0, 0.8333, 0.3534], ["C", 0.0, 0.3333, 0.3534], ["H", 0.1667, 0.6667, 0.3308], ["H", 0.3333, 0.0, 0.3308], ["H", 0.1667, 0.1667, 0.3308], ["H", 0.3333, 0.5, 0.3308], ["H", 0.5, 0.8333, 0.3308], ["H", 0.5, 0.3333, 0.3308], ["H", 0.6667, 0.6667, 0.3308], ["H", 0.8333, 0.0, 0.3308], ["H", 0.6667, 0.1667, 0.3308], ["H", 0.8333, 0.5, 0.3308], ["H", 0.0, 0.8333, 0.3308], ["H", 0.0, 0.3333, 0.3308], ["Si", 0.9951, 0.4984, 0.9995], ["Si", 0.1668, 0.8362, 0.9979], ["Si", 0.0002, 0.0032, 0.9993], ["Si", 0.1684, 0.3379, 0.9989], ["Si", 0.3325, 0.6667, 0.998], ["Si", 0.3357, 0.1688, 0.0005], ["Si", 0.5021, 0.4987, 0.0003], ["Si", 0.6625, 0.8284, 0.0001], ["Si", 0.5039, 0.0019, 0.9982], ["Si", 0.6656, 0.3365, 0.0006], ["Si", 0.8353, 0.6726, 0.9995], ["Si", 0.8342, 0.1693, 0.9993], ["C", 0.1647, 0.6665, 0.0116], ["C", 0.3344, 0.9988, 0.0125], ["C", 0.1666, 0.1686, 0.0132], ["C", 0.3344, 0.5022, 0.0128], ["C", 0.497, 0.8324, 0.0128], ["C", 0.4991, 0.3326, 0.0145], ["C", 0.6664, 0.6661, 0.0141], ["C", 0.8302, 0.9992, 0.0125], ["C", 0.667, 0.1679, 0.013], ["C", 0.8324, 0.5028, 0.0136], ["C", 0.002, 0.8366, 0.0129], ["C", 0.9994, 0.3338, 0.0131], ["Si", 0.1668, 0.6672, 0.0523], ["Si", 0.3339, 0.9998, 0.0526], ["Si", 0.167, 0.1676, 0.0529], ["Si", 0.334, 0.501, 0.0527], ["Si", 0.4994, 0.8333, 0.0527], ["Si", 0.5002, 0.3337, 0.0535], ["Si", 0.6672, 0.6669, 0.0533], ["Si", 0.833, 0.0002, 0.0527], ["Si", 0.6669, 0.167, 0.0528], ["Si", 0.8337, 0.5011, 0.0531], ["Si", 0.0011, 0.8344, 0.0527], ["Si", 0.0002, 0.3336, 0.0529], ["C", 0.1667, 0.5, 0.0665], ["C", 0.3333, 0.8333, 0.0665], ["C", 0.1667, 1.0, 0.0665], ["C", 0.3333, 0.3333, 0.0665], ["C", 0.5, 0.6667, 0.0665], ["C", 0.5, 0.1667, 0.0665], ["C", 0.6667, 0.5, 0.0665], ["C", 0.8333, 0.8333, 0.0665], ["C", 0.6667, 1.0, 0.0665], ["C", 0.8333, 0.3333, 0.0665], ["C", 0.0, 0.6667, 0.0665], ["C", 0.0, 0.1667, 0.0665], ["Si", 0.1667, 0.5, 0.1066], ["Si", 0.3333, 0.8333, 0.1066], ["Si", 0.1667, 1.0, 0.1066], ["Si", 0.3333, 0.3333, 0.1066], ["Si", 0.5, 0.6667, 0.1066], ["Si", 0.5, 0.1667, 0.1066], ["Si", 0.6667, 0.5, 0.1066], ["Si", 0.8333, 0.8333, 0.1066], ["Si", 0.6667, 1.0, 0.1066], ["Si", 0.8333, 0.3333, 0.1066], ["Si", 0.0, 0.6667, 0.1066], ["Si", 0.0, 0.1667, 0.1066], ["C", 0.1667, 0.6667, 0.1199], ["C", 0.3333, 0.0, 0.1199], ["C", 0.1667, 0.1667, 0.1199], ["C", 0.3333, 0.5, 0.1199], ["C", 0.5, 0.8333, 0.1199], ["C", 0.5, 0.3333, 0.1199], ["C", 0.6667, 0.6667, 0.1199], ["C", 0.8333, 0.0, 0.1199], ["C", 0.6667, 0.1667, 0.1199], ["C", 0.8333, 0.5, 0.1199], ["C", 0.0, 0.8333, 0.1199], ["C", 0.0, 0.3333, 0.1199], ["Si", 0.1667, 0.6667, 0.1598], ["Si", 0.3333, 0.0, 0.1598], ["Si", 0.1667, 0.1667, 0.1598], ["Si", 0.3333, 0.5, 0.1598], ["Si", 0.5, 0.8333, 0.1598], ["Si", 0.5, 0.3333, 0.1598], ["Si", 0.6667, 0.6667, 0.1598], ["Si", 0.8333, 0.0, 0.1598], ["Si", 0.6667, 0.1667, 0.1598], ["Si", 0.8333, 0.5, 0.1598], ["Si", 0.0, 0.8333, 0.1598], ["Si", 0.0, 0.3333, 0.1598], ["C", 1.0, 0.5, 0.173], ["C", 0.1667, 0.8333, 0.173], ["C", 0.0, 0.0, 0.173], ["C", 0.1667, 0.3333, 0.173], ["C", 0.3333, 0.6667, 0.173], ["C", 0.3333, 0.1667, 0.173], ["C", 0.5, 0.5, 0.173], ["C", 0.6667, 0.8333, 0.173], ["C", 0.5, 1.0, 0.173], ["C", 0.6667, 0.3333, 0.173], ["C", 0.8333, 0.6667, 0.173], ["C", 0.8333, 0.1667, 0.173], ["Si", 1.0, 0.5, 0.2131], ["Si", 0.1667, 0.8333, 0.2131], ["Si", 0.0, 0.0, 0.2131], ["Si", 0.1667, 0.3333, 0.2131], ["Si", 0.3333, 0.6667, 0.2131], ["Si", 0.3333, 0.1667, 0.2131], ["Si", 0.5, 0.5, 0.2131], ["Si", 0.6667, 0.8333, 0.2131], ["Si", 0.5, 1.0, 0.2131], ["Si", 0.6667, 0.3333, 0.2131], ["Si", 0.8333, 0.6667, 0.2131], ["Si", 0.8333, 0.1667, 0.2131], ["C", 0.1667, 0.6667, 0.2265], ["C", 0.3333, 0.0, 0.2265], ["C", 0.1667, 0.1667, 0.2265], ["C", 0.3333, 0.5, 0.2265], ["C", 0.5, 0.8333, 0.2265], ["C", 0.5, 0.3333, 0.2265], ["C", 0.6667, 0.6667, 0.2265], ["C", 0.8333, 0.0, 0.2265], ["C", 0.6667, 0.1667, 0.2265], ["C", 0.8333, 0.5, 0.2265], ["C", 0.0, 0.8333, 0.2265], ["C", 0.0, 0.3333, 0.2265], ["H", 0.1667, 0.6667, 0.2491], ["H", 0.3333, 0.0, 0.2491], ["H", 0.1667, 0.1667, 0.2491], ["H", 0.3333, 0.5, 0.2491], ["H", 0.5, 0.8333, 0.2491], ["H", 0.5, 0.3333, 0.2491], ["H", 0.6667, 0.6667, 0.2491], ["H", 0.8333, 0.0, 0.2491], ["H", 0.6667, 0.1667, 0.2491], ["H", 0.8333, 0.5, 0.2491], ["H", 0.0, 0.8333, 0.2491], ["H", 0.0, 0.3333, 0.2491], ["Y", 0.244, 0.1201, 0.8731], ["Zn", 0.5969, 0.282, 0.8827], ["O", 0.12, 0.4428, 0.8293], ["O", 0.5171, 0.0658, 0.733], ["O", 0.5255, 0.5031, 0.6137], ["O", 0.0015, 0.0116, 0.9651], ["O", 0.3375, 0.1674, 0.9664], ["O", 0.1997, 0.9448, 0.6848], ["O", 0.1697, 0.3438, 0.9648], ["O", 0.2848, 0.7028, 0.6735], ["O", 0.6658, 0.3444, 0.9665], ["Y", 0.1354, 0.6369, 0.934], ["O", 0.9557, 0.9076, 0.769], ["Zn", 0.9978, 0.7864, 0.6951], ["O", 0.922, 0.3118, 0.6693], ["O", 0.5118, 0.4946, 0.9663], ["Zn", 0.9625, 0.4493, 0.8154], ["O", 0.8323, 0.1665, 0.6145], ["O", 0.6601, 0.8113, 0.6165], ["O", 0.5571, 0.5878, 0.912], ["O", 0.2092, 0.1566, 0.7369], ["O", 0.0904, 0.5303, 0.8935], ["Y", 0.2172, 0.4821, 0.7679], ["O", 0.8862, 0.8542, 0.6724], ["O", 0.7631, 0.3863, 0.8198], ["Zn", 0.7242, 0.1162, 0.7327], ["O", 0.9246, 0.6533, 0.9141], ["Y", 0.7069, 0.9814, 0.9363], ["Zn", 0.5639, 0.2355, 0.7088], ["O", 0.5688, 0.8979, 0.8997], ["Zn", 0.7538, 0.7845, 0.7684], ["Zn", 0.0369, 0.251, 0.6938], ["Y", 0.4379, 0.4679, 0.8402], ["O", 0.8537, 0.6671, 0.6135], ["O", 0.0696, 0.2287, 0.7813], ["Zn", 0.2654, 0.1483, 0.7], ["O", 0.7207, 0.1279, 0.7752], ["O", 0.4269, 0.5269, 0.7426], ["Y", 0.3653, 0.5815, 0.7015], ["Zn", 0.1858, 0.462, 0.8726], ["O", 0.3666, 0.7537, 0.7361], ["O", 0.5131, 0.0023, 0.9636], ["O", 0.1967, 0.0745, 0.8252], ["O", 0.2366, 0.8271, 0.9057], ["O", 0.224, 0.3113, 0.8623], ["O", 0.8801, 0.0903, 0.7179], ["Y", 0.371, 0.8989, 0.7022], ["O", 0.7574, 0.3285, 0.7242], ["O", 0.9815, 0.9965, 0.6132], ["O", 0.182, 0.3393, 0.6156], ["O", 0.7247, 0.346, 0.9118], ["Zn", 0.8558, 0.0958, 0.7945], ["O", 0.4901, 0.3003, 0.8526], ["Y", 0.411, 0.8943, 0.8723], ["Zn", 0.4747, 0.6274, 0.9452], ["Zn", 0.5533, 0.2189, 0.8222], ["Zn", 0.7662, 0.5803, 0.8194], ["O", 0.5213, 0.9972, 0.6155], ["O", 0.8147, 0.8949, 0.9117], ["Zn", 0.2926, 0.652, 0.8275], ["Zn", 0.7792, 0.9095, 0.6965], ["O", 0.1344, 0.4316, 0.7181], ["O", 0.4318, 0.0931, 0.8906], ["O", 0.4604, 0.2678, 0.6816], ["Y", 0.7153, 0.6693, 0.644], ["O", 0.1686, 0.8383, 0.9628], ["Zn", 0.0918, 0.2387, 0.8273], ["O", 0.8309, 0.1715, 0.9643], ["O", 0.3403, 0.6959, 0.7899], ["O", 0.9434, 0.612, 0.6708], ["O", 0.4061, 0.6465, 0.8597], ["O", 0.549, 0.0097, 0.6718], ["O", 0.3185, 0.6753, 0.6152], ["O", 0.1655, 0.2085, 0.6708], ["O", 0.3557, 0.4083, 0.7971], ["O", 0.2211, 0.7684, 0.845], ["Y", 0.0294, 0.6917, 0.8723], ["O", 0.6565, 0.3263, 0.6153], ["Y", 0.647, 0.7565, 0.8815], ["Zn", 0.2519, 0.9254, 0.8207], ["O", 0.6447, 0.8113, 0.9658], ["Y", 0.4522, 0.926, 0.7758], ["Y", 0.2671, 0.1628, 0.7809], ["O", 0.0425, 0.9021, 0.8731], ["Y", 0.6973, 0.5197, 0.9353], ["O", 0.192, 0.0864, 0.9179], ["Y", 0.3741, 0.3541, 0.645], ["Y", 0.1137, 0.6597, 0.6408], ["Y", 0.0249, 0.7406, 0.7721], ["Y", 0.1181, 0.0025, 0.6446], ["O", 0.98, 0.4879, 0.965], ["O", 0.839, 0.6859, 0.9654], ["O", 0.4833, 0.5756, 0.6636], ["Zn", 0.5503, 0.751, 0.744], ["O", 0.4719, 0.0116, 0.8243], ["Zn", 0.0103, 0.3121, 0.6336], ["O", 0.9909, 0.5013, 0.775], ["Zn", 0.9793, 0.9147, 0.8336], ["Zn", 0.0086, 0.0847, 0.7474], ["Zn", 0.5238, 0.4757, 0.7711], ["Y", 0.6833, 0.1874, 0.6438], ["Y", 0.4899, 0.8104, 0.6453], ["O", 0.0119, 0.6914, 0.7278], ["O", 0.9693, 0.7283, 0.8214], ["Y", 0.9656, 0.4893, 0.7058], ["O", 0.1621, 0.8483, 0.6156], ["O", 0.3275, 0.6617, 0.9627], ["Zn", 0.8128, 0.3227, 0.9454], ["O", 0.9979, 0.4779, 0.6138], ["O", 0.5798, 0.7983, 0.7011], ["O", 0.3154, 0.1626, 0.6164], ["O", 0.9094, 0.0502, 0.829], ["O", 0.2487, 0.9299, 0.7788], ["Y", 0.7427, 0.3568, 0.7709], ["Zn", 0.1811, 0.1942, 0.9482], ["Y", 0.9875, 0.8726, 0.928], ["O", 0.6668, 0.6327, 0.8455], ["O", 0.7376, 0.58, 0.7762], ["O", 0.5097, 0.269, 0.7818], ["Y", 0.3558, 0.0215, 0.9352]]}, "definitions": "The barrier for holes is the channel's valence edge less the insulator's, and that for electrons is the insulator's conduction edge less the channel's. By our own rule, the glass's valence edge passes over one filled level for every 20 anions, which in oxides usually puts it 0.2 to 0.7 eV under the highest, and with nitrogen can put it further. Its conduction edge passes over up to as many empty levels that are spread over fewer than ten atoms.", "run_times": ["r²SCAN and HSE06 on the channel's crystal (8 atoms): 8 s on 16 vCPUs (Intel Xeon).", "melt, quench and vibrations of the glass with PET-MAD, 6 runs (117 atoms): 1,657 to 2,624 s each on 4 vCPUs (AMD EPYC).", "r²SCAN relaxation of the glass in the DFT code, 6 runs (117 atoms): 136 to 1,255 s each on 16 vCPUs (AMD EPYC, Intel Xeon).", "levels of the glass in the DFT code, once with HSE06 and twice with dielectric-dependent PBE0, 6 runs (117 atoms): 314 to 1,320 s each on 16 vCPUs (AMD EPYC, Intel Xeon).", "melt and quench of the insulator on the channel with PET-MAD, 10 runs (288 atoms): 622 to 1,506 s each on 16 vCPUs (AMD EPYC, Intel Xeon).", "r²SCAN relaxation of the stack in the DFT code, 10 runs (384 atoms): 258 to 739 s each on 16 vCPUs (AMD EPYC, Intel Xeon)."]}